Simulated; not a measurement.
{"formula": "La2O3", "space_group": "Ia-3", "property": "a dopant's or impurity's charge states, levels and formation energy", "of": {"defect": "interstitial Al"}, "series": ["Guests between the atoms in La2O3 (Ia-3)", "Al between the atoms in different crystals"], "results": {"r²SCAN": {"method": {"name": "r²SCAN supercell at one k-point, searched from several starting structures in PBEsol, corrected for its size, and set against HSE06's band edges, with the energies of the states that are stable or nearly so from a larger supercell of 160 atoms", "program": "VASP 6.6.1 for the supercells and the alignment of the band edges, and our DFT code for the host's permittivities, gap in HSE06 and competing phases, with our own scripts for the search, the relaxations and the size correction", "known_error": "As it's run here, against 10 measured levels of interstitials (all in Si or Ge), this method was 0.08 eV off on average, or 7% of the gap (18% at worst), where guessing mid-gap is 27% off. Any that it didn't find in the gap (2) count as at its edge. That passed our mark. The tests of the method as it's run here weren't blind: the calculation, and our rules for which values count, were refined after results on those cases had been seen, though nothing was fitted to them. Formation energies were checked only for 8 interstitial 3d metals in Si, and were 0.43 eV (16%) from measured ones on average, and mostly too low.", "formation_energies": "They are VASP's, all shifted by under 0.01 eV, which is our DFT code's difference from it on single points at a charge of +3, each with its own elements. That is because VASP's PAW files here are lighter."}, "values": {"host_band_gap_in_HSE06_eV": 4.92, "stable_charges": null, "transition_levels": [{"charges": "+3/+2", "above_valence_band_eV": null, "below_conduction_band_eV": null}], "formation_energy_with_fermi_level_at_valence_band_top_eV": {"+3": -9.28, "+2": null}, "formation_energy_with_fermi_level_in_mid_gap_eV": -1.9, "growth_for_these_energies": {"favours_the_defect": "most", "chemical_potentials_from_elements_at_0_K_eV": {"Al": -0.44}, "in_equilibrium_with": ["solid LaAl₂ from the Materials Project", "solid LaAlO₃ from the Materials Project"]}}, "bader_charges": {"method": "Bader's partition of r²SCAN's density in our DFT code, on VASP's structures and spins, in units of e. They are usually much smaller than formal charges.", "by_the_cell's_charge": {"+3": {"guest": 2.54, "nearest_neighbours": [{"element": "O", "count": 4, "mean_charge": -1.55, "in_the_perfect_crystal": -1.4}]}, "+1": {"guest": 1.44, "nearest_neighbours": [{"element": "O", "count": 3, "mean_charge": -1.55, "in_the_perfect_crystal": -1.4}]}}}, "second_code": {"method": "Our DFT code repeated the stable states in r²SCAN as single points on VASP's structures and spins, with its own PAW files and its own energies of the elements. It then searched each for a lower electronic state, with the spin free and the atoms held. The structures, the band edges, any change in a larger supercell and any hydrogen-like estimate are taken from the first calculation, so those aren't checked.", "formation_energy_from_the_elements_in_mid_gap": {"VASP_eV": -2.33, "dft_eV": -2.33, "difference_as_percent": 0.1}, "search_by_charge": {"+3": "It found no state more than 0.05 eV lower.", "+1": "It found no state more than 0.05 eV lower."}}}, "HSE06": {"method": {"name": "HSE06 supercell at one k-point, with the atoms relaxed from where r²SCAN left them after a search in PBEsol, and corrected for its size, with r²SCAN's changes of energy in a larger supercell of 160 atoms", "program": "Our DFT code, after the semilocal runs in VASP 6.6.1, with our own scripts for the search, the relaxations and the size correction", "known_error": "As it's run here, against 9 measured levels of interstitials (all in Si or Ge), this method was 0.13 eV off on average, or 12% of the gap (28% at worst), where guessing mid-gap is 26% off. Any that it didn't find in the gap (2) count as at its edge. That missed our pass mark, since it lacked over a fifth of the levels. It gave no value for 1 more. The tests of the method as it's run here weren't blind: the calculation, and our rules for which values count, were refined after results on those cases had been seen, though nothing was fitted to them."}, "values": {"host_band_gap_eV": 4.94, "stable_charges": null, "transition_levels": [{"charges": "+3/+1", "above_valence_band_eV": null, "below_conduction_band_eV": null}, {"charges": "+1/0", "above_valence_band_eV": null, "below_conduction_band_eV": null}]}}, "DD-RSH-CAM": {"method": {"name": "DD-RSH-CAM supercell at one k-point, with the atoms relaxed from where r²SCAN left them after a search in PBEsol, and corrected for its size, with r²SCAN's changes of energy in a larger supercell of 160 atoms", "program": "Our DFT code, after the semilocal runs in VASP 6.6.1, with our own scripts for the search, the relaxations and the size correction", "known_error": "As it's run here, against 9 measured levels of interstitials (all in Si or Ge), this method was 0.23 eV off on average, or 20% of the gap (54% at worst), and mostly too high, where guessing mid-gap is 26% off. Any that it didn't find in the gap (2) count as at its edge. That missed our pass mark, since it lacked over a fifth of the levels. It gave no value for 1 more. The tests of the method as it's run here weren't blind: the calculation, and our rules for which values count, were refined after results on those cases had been seen, though nothing was fitted to them."}, "values": {"host_band_gap_eV": 6.22, "stable_charges": null, "transition_levels": [{"charges": "+3/+1", "above_valence_band_eV": null, "below_conduction_band_eV": null}, {"charges": "+1/0", "above_valence_band_eV": null, "below_conduction_band_eV": null}]}}}, "agreement": "No functional gave this defect settled charges or levels, so there are none to compare.", "formation_energy_from_the_elements_in_mid_gap": {"about": "The guest comes from its element at 0 K, and any atom that it replaces returns to its own, so no compound limits their chemical potentials. The Fermi level is in the middle of HSE06's gap, and each method has its own lowest charge there. The elements have r²SCAN's structures and magnetic orders in each method, but for weak moments and moves worth under 0.05 eV, and any change that r²SCAN found in a larger supercell is added in each. Unless it's noted otherwise, the r²SCAN and rev-vdW-DF2 values are VASP's, shifted by our DFT code's difference from it on single points in r²SCAN. The HSE06 value comes from the same code and supercells as its levels, with no dispersion forces. The rev-vdW-DF2 value comes from single points in VASP on r²SCAN's structures and spins, at each charge within 0.5 eV of the lowest in r²SCAN. HSE06's and rev-vdW-DF2's formation energies haven't been checked against measurements.", "r²SCAN": {"program": "VASP, shifted towards our DFT code", "charge": 3, "energy_eV": -2.33}, "HSE06": {"program": "our DFT code", "charge": 3, "energy_eV": -2.51, "by_charge_with_fermi_level_at_valence_band_top_eV": {"+3": -9.93}}, "rev-vdW-DF2": {"program": "VASP, shifted towards our DFT code", "charge": 3, "energy_eV": -1.64}, "agreement": {"on_the_sign": "they agree", "spread_eV": 0.87, "spread_as_percent_of_the_mean_size": 40}}, "explaining_quantities": {"about": "These are for the first supercell, and the charges that came out stable, except those whose energy is only an estimate. Each functional relaxes from the last one's structure, and stops once it's predicted to gain under 8 meV more (16 in r²SCAN, after its first step), so distances may be a few hundredths of an Å off its own minimum, or still the last one's. One k-point can split bonds that should be equal, by as much as 6% for a soft centre in a narrow gap, and so a splitting of that size doesn't show a real distortion. A guest's move off its site may be false too. Orbitals are Kohn–Sham ones at the supercell's one k-point, which misses the band edges, and count from that functional's own valence-band top with no correction for the cell's charge, so they aren't transition levels. The nearest atoms needn't all be bonded.", "host_band_edges_on_r²SCAN's_structure_with_the_mean_potentials_aligned": {"r²SCAN": {"valence_band_top_eV": 0.0, "conduction_band_bottom_eV": 3.9}, "HSE06": {"valence_band_top_eV": -0.68, "conduction_band_bottom_eV": 4.25}}, "host_static_permittivity_in_r²SCAN_principal_values": [17.3, 17.3, 17.3], "r²SCAN": {"moments_and_shares": "within VASP's atomic spheres", "by_charge": {"+3": {"is_settled": false, "nearest_atoms_Å": {"O": [1.76, 1.76, 1.79, 1.79]}, "largest_move_of_a_host_atom_Å": 0.87, "the_cell's_moment_μB": 0, "highest_filled_orbital": {"eV": -0.1, "percent_on_the_guest": 0}, "lowest_empty_orbital": {"eV": 3.86, "percent_on_the_guest": 1}}, "+1": {"is_settled": false, "nearest_atoms_Å": {"O": [1.81, 1.81, 1.85], "La": [2.99]}, "largest_move_of_a_host_atom_Å": 0.73, "the_cell's_moment_μB": 0, "highest_filled_orbital": {"eV": 2.64, "percent_on_the_guest": 22}, "lowest_empty_orbital": {"eV": 4.02, "percent_on_the_guest": 0}}}}, "HSE06": {"moments_and_shares": "Hirshfeld's and Voronoi's, in our DFT code", "by_charge": {"+3": {"is_settled": false, "nearest_atoms_Å": {"O": [1.76, 1.76, 1.77, 1.78]}, "largest_move_of_a_host_atom_Å": 0.88, "the_cell's_moment_μB": 0, "highest_filled_orbital": {"eV": -0.11, "percent_on_the_guest": 0}, "lowest_empty_orbital": {"eV": 4.9, "percent_on_the_guest": 1}}, "+1": {"is_settled": false, "nearest_atoms_Å": {"O": [1.81, 1.82, 1.85], "La": [2.99]}, "largest_move_of_a_host_atom_Å": 0.74, "the_cell's_moment_μB": 0, "highest_filled_orbital": {"eV": 3.01, "percent_on_the_guest": 39}, "lowest_empty_orbital": {"eV": 5.07, "percent_on_the_guest": 1}}}}, "DD-RSH-CAM": {"moments_and_shares": "Hirshfeld's and Voronoi's, in our DFT code", "by_charge": {"+3": {"is_settled": false, "nearest_atoms_Å": {"O": [1.75, 1.75, 1.75, 1.75]}, "largest_move_of_a_host_atom_Å": 0.91, "the_cell's_moment_μB": 0, "highest_filled_orbital": {"eV": -0.1, "percent_on_the_guest": 0}, "lowest_empty_orbital": {"eV": 6.17, "percent_on_the_guest": 1}}, "+1": {"is_settled": false, "nearest_atoms_Å": {"O": [1.79, 1.79, 1.82], "La": [2.96]}, "largest_move_of_a_host_atom_Å": 0.79, "the_cell's_moment_μB": 0, "highest_filled_orbital": {"eV": 3.54, "percent_on_the_guest": 40}, "lowest_empty_orbital": {"eV": 6.37, "percent_on_the_guest": 1}}}}}, "structure": {"host": {"relaxed_in": "r²SCAN", "relaxed_by": "our DFT code", "cell": {"a": 11.379}, "sites": [["La", "8a", 0, 0, 0], ["La", "24d", 0.2789, 0, 0.25], ["O", "48e", 0.102, 0.1393, 0.6285]], "starting_structure": "a calculated one from the Materials Project"}, "defect_in_r²SCAN": {"supercell_vectors_Å": [[0.0, 0.0, -11.379], [0.0, 11.379, 0.0], [11.379, 0.0, 0.0]], "the_16_nearest_atoms_from_the_guest_by_charge_Å": {"+3, not settled": [["O", 0.98, -1.0, -1.07], ["O", 0.98, 1.0, 1.07], ["O", -0.96, -1.1, 1.03], ["O", -0.97, 1.1, -1.02], ["La", -3.04, 0.0, 0.0], ["La", 3.05, 0.0, 0.0], ["O", -2.05, -1.52, -1.68], ["O", -2.05, 1.52, 1.68], ["La", -0.44, -3.05, -0.37], ["La", -0.44, 3.05, 0.37], ["La", -0.49, -0.13, -3.07], ["La", -0.49, 0.13, 3.07], ["O", 1.13, 1.4, -4.02], ["O", 3.79, 1.46, -1.71], ["O", 3.79, -1.47, 1.71], ["O", 1.14, -1.4, 4.03]], "+1, not settled": [["O", 1.02, 0.91, 1.19], ["O", 1.01, -1.13, -1.0], ["O", -1.06, -1.11, 1.04], ["La", 2.99, 0.1, -0.11], ["La", -0.54, -2.96, -0.46], ["La", -3.03, 0.29, -0.23], ["La", -0.57, 0.26, 2.99], ["O", -2.08, 1.64, 1.56], ["O", -2.1, -1.32, -1.83], ["La", -0.62, 0.22, -3.01], ["La", -0.59, 3.04, 0.07], ["O", -1.99, 2.14, -1.62], ["O", 0.64, -4.06, 1.25], ["O", 1.07, -1.29, 3.96], ["O", 3.76, -1.36, 1.6], ["O", 3.63, 1.6, -1.85]]}}}, "notes": {"on all the methods": ["Charges from +3 to +1 were calculated, in a supercell of 80 atoms whose images lie 11.4 Å apart. There, at one mean-value k-point, away from Γ, VASP relaxed 41 defect structures with PBEsol, and then, with r²SCAN, the best at each charge that the defect held. A relaxation stops, often at its first step in the second functional, once it is predicted to gain under 4 meV more in the first or 8 meV in the second (16 after its first step), and that gain is counted. One that runs out of steps may have up to 50 meV left. The size correction (after Kumagai and Oba) uses a static permittivity of 17.3. Of the structures in PBEsol, 28 began from random places, at charges of +3, +2 and +1. Where PBEsol left other forms near the best there, the lowest few were relaxed in r²SCAN too. Last, three in PBEsol began from the best structure of a nearby charge. That stage found no clearly lower state that is counted.", "Much of the conduction-band bottom lies on La, whose 4f levels r²SCAN misplaces, so the defect's levels are less sure than usual.", "Only its likeliest places and some random ones were calculated, so a lower one may have been missed.", "A guest that takes a host atom's site, and leaves that atom between the others, can count as this defect too, but the search often misses such forms. The values aren't compared with those of the two as separate defects, which may cost less.", "Only the nearest neighbours are listed, so longer bonds may be left out.", "Every value leaves out spin–orbit coupling, which in r²SCAN hardly changes the host's gap.", "The host was relaxed with its symmetry kept. On a coarser k-mesh that both codes took, VASP's gap with the supercell's PAW files differs from our DFT code's in HSE06 by +0.018 eV (+0.4%), and in DD-RSH-CAM by −0.001 eV (+0.0%).", "DD-RSH-CAM's share of exact exchange comes from the electronic permittivity in r²SCAN, and wasn't made self-consistent. Fitted to the screening in the random-phase approximation on r²SCAN's bands, its inverse range is 1.35 Å⁻¹.", "The search can still miss a lower structure. In 91 settled defects of a random sample, twelve further random starting structures at each charge that they held lowered the least energy at some Fermi level by over 0.1 eV in 11, in r²SCAN's first supercell. The median of those falls was 0.4 eV (17% of the gap), and the largest 1.9 eV. Counting unstable charges too, 27 of 424 states fell by over 0.1 eV. This record's values include no such further random structures.", "To scale any error here, 0.1 eV is 2% of this crystal's gap in HSE06. The tests and other runs of ours that the methods' notes cite mostly used earlier builds of the programs."], "on r²SCAN": ["Aligned by the mean electrostatic potential, HSE06's valence-band top lies 0.67 eV below r²SCAN's, and its conduction-band bottom 0.35 eV above r²SCAN's, whose gap is 3.90 eV with the supercell's settings. Unless it is said below, a deep level stays put while those edges move, so its depth changes by that edge's shift.", "With r²SCAN, VASP also relaxed the states that are stable or nearly so in a larger supercell, of 160 atoms whose images lie 16.1 Å apart, and corrected them likewise. That changed their energies by 0.00 eV at +3 and +0.03 eV at +1. The results include those changes, while the structures are the first cell's. Any other charge takes the change of the nearest one that was repeated. Counting from the valence-band top, the first cell alone gave (+3/+1) unsettled at 4.18 eV; (+1/0) not settled.", "The level (+3/+2) isn't settled: at a charge of +2, the search for a trapped electron found, as its lowest, one that has at most a quarter of its orbital on any one atom, and whose depth this method can't give. Such a carrier can still be a small polaron that one atom shares with its neighbours. By r²SCAN or r²SCAN+rVV10, with the self-interaction taken out, most that we examined had over two thirds of their orbital on seven atoms. Whatever that state's energy, the charges +3 and +1 cross 4.20 eV above the valence-band top and 0.73 eV below the conduction-band bottom. It isn't known whether the defect can turn negative.", "At a charge of +3, it has 4 O at 1.77 Å, and 2 O atoms have moved 0.9 Å towards it. At a charge of +1, it has 3 O at 1.81 to 1.85 Å, and one O atom has moved 0.7 Å towards it.", "From its element at 0 K, whatever else that would form, it costs 0.44 eV less.", "These further numbers aren't settled. A state at a charge of +2 isn't counted, since a carrier might trap itself more deeply. If it is counted, then by r²SCAN's own states, at +3, +2 and +1, (+3/+2) lies 1.10 eV below the conduction-band bottom, and (+2/+1) lies 0.35 eV below the conduction-band bottom. At a charge of +2 the search for a trapped electron found one that is bound by 1.20 eV, but only 25% of it lies on its leading atom. The distortion that traps the electron costs 0.81 eV, so that its light would peak at 2.92 eV. With a calculated band mass of 0.69 free-electron masses, a hydrogen-like model would bind the electron at a charge of 0 by roughly 0.031 eV.", "Whether a charge more negative than +2 is stable isn't known, since that turns on an energy that this method can't give.", "These numbers aren't settled, and are only for information. The charges that came out stable are +3, +1 and 0. With the Fermi level at the valence-band top, the formation energy came out at −4.61 eV or less at a charge of +2, −0.89 eV at +1 and 4.00 eV or less at 0. A bound isn't a run's energy, but that of the next charge with a weakly bound carrier added. Counted from the valence-band top, the runs put the level (+3/+1) at 4.20 eV.", "O₂ is taken as no richer than at 1000 K and 1 bar, and all else is at 0 K. With the Fermi level less than 3.09 eV above the valence-band top its energy is below zero, so it would form until it had pushed the Fermi level back.", "HSE06 often makes so wide a gap too narrow, by a few tenths of an eV or, in the widest, by over 2 eV, so levels may lie further from one edge or both than is given, and one just inside the true gap may be missed. The edges' error also passes into the formation energies of charged states, and of those with a shallow or localised carrier.", "The chemical potentials rest on energies at 0 K in r²SCAN, by our DFT code, of the elements, the host and any competing phases, each relaxed within its symmetry and searched for lower magnetic states in small cells. Those phases were picked from lists of known and predicted crystals by earlier calculations and learned potentials' estimates, so one may have been missed. Unmeasured cells that seem to be only the host with a little of the guest weren't counted."], "on HSE06": ["Our DFT code then relaxed the perfect cell and three of the defect's structures in HSE06, on the same lattice. The perfect cell's atoms moved by up to 0.01 Å, which gained 0.01 eV, and the defect's structures were given the same moves beforehand. The valence-band top and the gap of 4.94 eV are HSE06's by our DFT code for the crystal's own cell, whose atoms were relaxed likewise, but on a k-mesh and with its symmetry kept. That widened the gap by 0.02 eV.", "The study in r²SCAN has these doubts. Whether a charge more negative than +2 is stable isn't known, since that turns on an energy that this method can't give. The hybrid started only from its structures, so a level beside a charge of 0 isn't settled here either.", "At each structure's end our DFT code searched for a lower electronic state, with the net spin free. The atoms were held in that search, so it can miss a state that is lower only once they have moved. For the states that count it found none more than 0.03 eV lower.", "With r²SCAN, VASP also relaxed the states that are stable or nearly so in a larger supercell, of 160 atoms whose images lie 16.1 Å apart, and corrected them likewise. That changed their energies by 0.00 eV at +3 and +0.03 eV at +1. HSE06 wasn't run in that cell, and its energies at those charges are given the same changes. Any other charge takes the change of the nearest one that was repeated.", "As the Fermi level rises through the gap, the defect's charge seems to go from +3 to +1, then 0. (+3/+1) isn't settled: at a charge of +2, the search for a trapped electron found, as its lowest, one that has at most a quarter of its orbital on any one atom, and whose depth this method can't give. Such a carrier can still be a small polaron that one atom shares with its neighbours. By r²SCAN or r²SCAN+rVV10, with the self-interaction taken out, most that we examined had over two thirds of their orbital on seven atoms. Whatever that state's energy, the charges +3 and +1 cross 4.27 eV above the valence-band top and 0.67 eV below the conduction-band bottom. The charge of +1 may not be stable at all, since the state at a charge of +2 may lie lower. (+1/0) isn't settled: at a charge of 0, its electron might trap itself in so polar a crystal, and no distortion that would trap it was calculated. It isn't known whether the defect can turn negative.", "Counting from the valence-band top, the study from r²SCAN's energies, in HSE06's gap of 4.92 eV on r²SCAN's structure, has (+3/+1) unsettled at 4.20 eV; (+1/0) not settled. Not all of that study's levels are settled.", "At a charge of +3, it has 4 O at 1.77 Å, and 2 O atoms have moved 0.9 Å towards it. At a charge of +1, it has 3 O at 1.81 to 1.85 Å, and one O atom has moved 0.7 Å towards it.", "The defect's own relaxation in HSE06 gained 0.03 eV at +3 and 0.02 eV at +1.", "These further numbers aren't settled. A state at a charge of +2 isn't counted, since a carrier is held only weakly or loosely, and a distortion that wasn't calculated might trap it. If it is counted, then by HSE06's own states, at +3, +2 and +1, (+3/+2) lies 1.03 eV below the conduction-band bottom, and (+2/+1) lies 0.32 eV below the conduction-band bottom.", "HSE06 often makes so wide a gap too narrow, by a few tenths of an eV or, in the widest, by over 2 eV, so levels may lie further from one edge or both than is given, and one just inside the true gap may be missed."], "on DD-RSH-CAM": ["Our DFT code then relaxed the perfect cell and three of the defect's structures in DD-RSH-CAM, on the same lattice. The perfect cell's atoms moved by up to 0.01 Å, which gained 0.02 eV, and the defect's structures were given the same moves beforehand. The valence-band top and the gap of 6.22 eV are DD-RSH-CAM's by our DFT code for the crystal's own cell, whose atoms were relaxed likewise, but on a k-mesh and with its symmetry kept. That widened the gap by 0.03 eV. DD-RSH-CAM's share of exact exchange falls from 100% at short range to 25% at long range, which is the inverse of the crystal's electronic permittivity, and is half way between at 0.4 Å.", "The study in r²SCAN has these doubts. Whether a charge more negative than +2 is stable isn't known, since that turns on an energy that this method can't give. The hybrid started only from its structures, so a level beside a charge of 0 isn't settled here either.", "At each structure's end our DFT code searched for a lower electronic state, with the net spin free. The atoms were held in that search, so it can miss a state that is lower only once they have moved. For the states that count it found none more than 0.03 eV lower.", "With r²SCAN, VASP also relaxed the states that are stable or nearly so in a larger supercell, of 160 atoms whose images lie 16.1 Å apart, and corrected them likewise. That changed their energies by 0.00 eV at +3 and +0.03 eV at +1. DD-RSH-CAM wasn't run in that cell, and its energies at those charges are given the same changes. Any other charge takes the change of the nearest one that was repeated.", "As the Fermi level rises through the gap, the defect's charge seems to go from +3 to +1, then 0. (+3/+1) isn't settled: at a charge of +2, the search for a trapped electron found, as its lowest, one that has at most a quarter of its orbital on any one atom, and whose depth this method can't give. Such a carrier can still be a small polaron that one atom shares with its neighbours. By r²SCAN or r²SCAN+rVV10, with the self-interaction taken out, most that we examined had over two thirds of their orbital on seven atoms. Whatever that state's energy, the charges +3 and +1 cross 5.30 eV above the valence-band top and 0.91 eV below the conduction-band bottom. The charge of +1 may not be stable at all, since the state at a charge of +2 may lie lower. (+1/0) isn't settled: at a charge of 0, its electron might trap itself in so polar a crystal, and no distortion that would trap it was calculated. It isn't known whether the defect can turn negative.", "Counting from the valence-band top, the study from r²SCAN's energies, in HSE06's gap of 4.9 eV, has (+3/+1) unsettled at 4.20 eV; (+1/0) not settled. Not all of that study's levels are settled.", "At a charge of +3, it has 4 O at 1.75 Å, and 2 O atoms have moved 0.9 Å towards it. At a charge of +1, it has 3 O at 1.79 to 1.82 Å, and one O atom has moved 0.8 Å towards it.", "The defect's own relaxation in DD-RSH-CAM gained 0.09 eV at +3 and 0.07 eV at +1.", "These further numbers aren't settled. A state at a charge of +2 isn't counted, since a carrier is held only weakly or loosely, and a distortion that wasn't calculated might trap it. If it is counted, then by DD-RSH-CAM's own states, at +3, +2 and +1, (+3/+2) lies 1.43 eV below the conduction-band bottom, and (+2/+1) lies 0.40 eV below the conduction-band bottom.", "In our tests on oxides of Zn, Cd or main-group metals, DD-RSH-CAM's gap was usually wider than the measured one, in nine of them by 0.7 eV on average. So this gap may be too wide, and levels may lie nearer one edge or both than is given."]}, "run_times": ["HSE06 single point, with a search for lower states, in our DFT code (80 atoms): 20 s on one H100.", "HSE06 relaxation, with a search for lower states, in our DFT code (80 atoms): 20 s on one H100.", "HSE06 band edges of the host in our DFT code (40 atoms): 65 s on 16 vCPUs (Intel Xeon).", "HSE06 relaxation of the host's own cell in our DFT code (40 atoms): 213 s on 8 vCPUs (Intel Xeon).", "HSE06 band edges of the host in our DFT code (40 atoms): 107 s on 8 vCPUs (AMD EPYC).", "HSE06 relaxation, with a search for lower states, in our DFT code, 3 runs (81 atoms): 998 to 1,454 s each on 8 vCPUs (AMD EPYC, Intel Xeon).", "DD-RSH-CAM single point, with a search for lower states, in our DFT code (80 atoms): 868 s on 8 vCPUs (AMD EPYC).", "DD-RSH-CAM relaxation, with a search for lower states, in our DFT code, 4 runs (80 to 81 atoms): 792 to 4,360 s each on 8 vCPUs (AMD EPYC, Intel Xeon).", "DD-RSH-CAM band edges of the host in our DFT code (40 atoms): 56 s on 16 vCPUs (AMD EPYC).", "DD-RSH-CAM relaxation of the host's own cell in our DFT code (40 atoms): 200 s on 8 vCPUs (AMD EPYC).", "DD-RSH-CAM band edges of the host in our DFT code (40 atoms): 292 s on 8 vCPUs (Intel Xeon).", "HSE06 single point of a reference in our DFT code (1 atoms): 11 s on 8 vCPUs (AMD EPYC).", "r²SCAN single point, with a search for lower states, in our DFT code, 3 runs (80 to 81 atoms): 96 to 479 s each on 8 vCPUs (AMD EPYC, Intel Xeon).", "r²SCAN single point of a reference in our DFT code (1 atoms): 3 s on 8 vCPUs (AMD EPYC)."]}